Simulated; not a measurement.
{"formula": "La4NS3", "space_group": "I4/mmm", "property": "Bader charges", "method": {"name": "r²SCAN, with Bader's analysis of the density", "program": "our DFT code", "known_error": "In our tests on over 100 crystals, our DFT code's and VASP's mean charges of an element differed by 0.01 e in the median, and by about 0.3 e at most, in perchlorates, where our DFT code's match a calculation with all the electrons."}, "notes": ["A Bader charge is not an oxidation state: in a salt it's usually smaller, and in an alloy it also counts how the atoms share the space.", "Our own script averages the atoms' charges, and gives any maximum of the density on a bond between two like atoms of a non-metal or metalloid to those atoms.", "Electrons between the atoms, as in an electride, count as an atom's unless the density has a maximum there."], "values": {"mean_charges_e": {"La": 1.62, "N": -1.86, "S": -1.54}, "mean_basin_volumes_Å3": {"La": 22.4, "N": 19.9, "S": 27.5}}, "structure": {"cell": {"a": 5.792, "c": 11.436}, "sites": [["La", "4c", 0, 0.5, 0], ["La", "4e", 0, 0, 0.2212], ["N", "2a", 0, 0, 0], ["S", "2b", 0, 0, 0.5], ["S", "4d", 0, 0.5, 0.25]], "relaxed_in": "r²SCAN", "starting_structure": "a calculated one from the Open Quantum Materials Database"}, "ground_state": {"method": "r²SCAN", "program": "our DFT code", "energy_above_hull_meV_per_atom": 79, "magnetic_order": "none"}, "run_times": {"this_property": ["Our DFT code, r²SCAN single point with Bader charges (8 atoms, 432 k-points): 17 s on 4 vCPUs (Intel Xeon)."]}}